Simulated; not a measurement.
{"formula": "SrSc2Pt2", "space_group": "I4/mmm", "property": "electric field gradients and quadrupole couplings", "method": {"name": "r²SCAN", "program": "dft", "known_error": "These runs use's own PAW data, which differ from the ground state's."}, "notes": ["The gradients are for atoms at rest. Vzz is the tensor's principal value of largest size. A coupling is the size of eQVzz/h, for the isotope's tabulated quadrupole moment Q (Stone, IAEA, INDC(NDS)-0833, 2021).", "Spin–orbit coupling is left out, which can move the gradients at and beside Pt. In our tests it moved some heavy elements' by next to nothing, and Bi's in Bi₂Se₃ by over half.", "We haven't compared a gradient at Pt with measurement, so the known error doesn't cover it."], "caution": "Some of these results are doubtful; see the notes after them.", "values": {"sites": {"Sr": {"Vzz_1e21_V_per_m2": 2.99, "asymmetry": 0.0, "isotope": "87Sr", "quadrupole_coupling_size_MHz": 22.1, "highest_NQR_line_MHz": 3.68}, "Sc": {"Vzz_1e21_V_per_m2": 2.49, "asymmetry": 0.0, "isotope": "45Sc", "quadrupole_coupling_size_MHz": 13.3, "highest_NQR_line_MHz": 2.84}, "Pt": {"Vzz_1e21_V_per_m2": -29.4, "asymmetry": 0.0, "Vzz_axis": "along c (towards a neighbouring Pt)"}}}, "structure": {"cell": {"a": 4.475, "c": 11.643}, "sites": [["Sr", "2a", 0, 0, 0], ["Sc", "4d", 0, 0.5, 0.25], ["Pt", "4e", 0, 0, 0.3825]], "relaxed_in": "r²SCAN", "starting_structure": "a calculated one from the Open Quantum Materials Database"}, "ground_state": {"method": "r²SCAN", "program": "dft", "energy_above_hull_meV_per_atom": 0, "magnetic_order": "none"}, "notes_on_the_results": {"notes": ["By Löwdin's projections in the DFT code, Pt's d orbitals hold 9.03 electrons, and dxy + dx²−y² − (dxz + dyz)/2 − dz² is +0.05, with z along the axis of Vzz. These counts move charge from anions to cations, so they compare only between sites with like neighbours, and to about 0.03 electron. A positive imbalance makes Vzz more positive, but uneven p orbitals, which aren't counted, often outweigh it.", "The gradient at Pt is what is left of large parts that cancel.", "At Sr and Sc, a coarser mesh of k-points may change the gradient by up to a quarter, or by 0.04 × 10²¹ V/m² where it is small."]}, "run_times": {"this_property": ["r²SCAN single point with electric field gradients (5 atoms, 3,888 k-points): 67 s on 4 vCPUs (Intel Xeon).", "r²SCAN single point with electric field gradients on a coarser k-mesh as a check (5 atoms, 1,600 k-points): 31 s on 4 vCPUs (Intel Xeon).", "r²SCAN single point (5 atoms, 864 k-points): 13 s on 4 vCPUs (AMD EPYC).", "Together these used 7.4 vCPU-minutes."]}}